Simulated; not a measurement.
{"formula": "C9H11ClN6O2", "space_group": "P2_1", "property": "spin–orbit splittings at the band edges", "method": {"name": "r²SCAN with spin–orbit coupling", "program": "dft", "known_error": "In our tests on 11 semiconductors with no atom heavier than tellurium, r²SCAN's split-off energies were typically 5% under the measured ones (in Carrier and Wei, arXiv:cond-mat/0403409), while its gaps are usually too narrow, and its spin splittings have had only one test against measurement (Sakano et al., arXiv:1205.3005)."}, "notes": ["The bands, and so the gap, were made self-consistent with spin–orbit coupling, with no atom moved.", "Coordinates of k are in the reciprocal axes of the conventional cell.", "The remaining notes are on the crystal's structure and ground state.", "In a crystal of molecules, the gap in r²SCAN+rVV10 was typically 35 to 45% narrower than by G₀W₀ in our tests."], "caution": "The crystal's structure or ground state is in some doubt; see the notes after the results.", "structure": {"cell": {"a": 8.641, "b": 7.117, "c": 9.77, "beta": 111.86}, "sites": [["C", "2a", 0.0711, 0.0172, 0.144], ["C", "2a", 0.1008, 0.7299, 0.2979], ["C", "2a", 0.1748, 0.4271, 0.4226], ["C", "2a", 0.1961, 0.915, 0.0035], ["C", "2a", 0.2051, 0.771, 0.1017], ["C", "2a", 0.2411, 0.9019, 0.8717], ["C", "2a", 0.2746, 0.5, 0.575], ["C", "2a", 0.3391, 0.0331, 0.6952], ["C", "2a", 0.3606, 0.2231, 0.9192], ["H", "2a", -0.0046, 0.099, 0.1891], ["H", "2a", 0.0465, 0.4045, 0.4143], ["H", "2a", 0.2249, 0.2954, 0.4001], ["H", "2a", 0.2202, 1.0286, 0.6011], ["H", "2a", 0.2611, 0.4061, 0.6573], ["H", "2a", 0.2373, 0.6396, 0.595], ["H", "2a", 0.2614, 0.3283, 0.8854], ["H", "2a", 0.4119, 0.1524, 0.6842], ["H", "2a", 0.3935, 0.1945, 0.0361], ["H", "2a", 0.4085, 0.9051, 0.6954], ["H", "2a", 0.4696, 0.2798, 0.9032], ["O", "2a", 0.0238, 0.7806, 0.3728], ["O", "2a", 0.207, 0.7554, 0.7974], ["N", "2a", 0.1139, 0.0645, 0.0324], ["N", "2a", 0.1257, 0.8408, 0.1912], ["N", "2a", 0.1756, 0.557, 0.3073], ["N", "2a", 0.2582, 0.4911, 0.2198], ["N", "2a", 0.2705, 0.5961, 0.1199], ["N", "2a", 0.3117, 0.0504, 0.8332], ["Cl", "2a", 0.4945, 0.513, 0.6075]], "relaxed_in": "r²SCAN+rVV10", "starting_structure": "a measured one from the Crystallography Open Database"}, "values": {"r²SCAN_gap_without_the_coupling_eV": 2.67, "r²SCAN_gap_with_the_coupling_eV": 2.67, "valence_top_at": "near k = (0.5, 0, −0.17)", "conduction_bottom_at": "zone-boundary point k = (0, 0, 0.5)", "valence_spin_splitting_meV": 1, "valence_spin_splitting_coefficient_α_eV_Å": "under 0.05", "conduction_spin_splitting_meV": 0, "conduction_spin_splitting_coefficient_α_eV_Å": "under 0.05"}, "ground_state": {"method": "r²SCAN+rVV10", "program": "dft", "energy_above_hull_meV_per_atom": 302, "magnetic_order": "none"}, "notes_on_the_results": {"notes": ["Without the coupling, neither edge is a threefold level that lies clear of the other bands, so no split-off energy is given.", "Spins at the valence edge: the band's two branches lie within 1 meV of each other. Near the zone-boundary point k = (0.5, 0, 0) they have no splitting that is linear in k, or one with a coefficient under 0.05 eV Å. The fit gives about 0.005, which is too small to be resolved here.", "Spins at the conduction edge: the band's two branches lie within 1 meV of each other. Near the zone-boundary point k = (0, 0, 0.5) they have no splitting that is linear in k, or one with a coefficient under 0.05 eV Å.", "The remaining notes are on the crystal's structure and ground state.", "The crystal's relaxation moved far from the starting structure.", "Its volume ends 9% smaller than in the measured structure from which it began. The calculation leaves out thermal and zero-point expansion."]}, "run_times": {"this_property": ["r²SCAN single point, 2 runs (58 atoms): 7 s (24 k-points) and 33 s (72 k-points) on 16 vCPUs.", "r²SCAN single point with band energies, 2 runs (58 atoms, 24 k-points): 20 s (bands at 67 k-points) and 35 s (bands at 42 k-points) on 16 vCPUs.", "r²SCAN+SOC single point with band energies (58 atoms, 24 k-points, with a search for the band edges over many further k-points): 2.5 min on 16 vCPUs (Intel Xeon).", "Together these used 65 vCPU-minutes."]}}